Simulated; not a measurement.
{"formula": "Li4BeCl6", "space_group": "Cc", "property": "spin–orbit splittings at the band edges", "method": {"name": "r²SCAN with spin–orbit coupling", "program": "dft", "known_error": "In our tests on 11 semiconductors with no atom heavier than tellurium, r²SCAN's split-off energies were typically 5% under the measured ones (in Carrier and Wei, arXiv:cond-mat/0403409), while its gaps are usually too narrow, and its spin splittings have had only one test against measurement (Sakano et al., arXiv:1205.3005)."}, "notes": ["The bands, and so the gap, were made self-consistent with spin–orbit coupling, with no atom moved.", "The remaining notes are on the crystal's structure and ground state.", "The gap of a halide in r²SCAN is typically 25 to 35% too narrow, by our tests."], "values": {"r²SCAN_gap_without_the_coupling_eV": 6.65, "r²SCAN_gap_with_the_coupling_eV": 6.64, "valence_top_at": "Γ", "conduction_bottom_at": "Γ", "valence_spin_splitting_meV": 0, "valence_spin_splitting_coefficient_α_eV_Å": "under 0.05", "conduction_spin_splitting_meV": 0, "conduction_spin_splitting_coefficient_α_eV_Å": "under 0.05"}, "structure": {"cell": {"a": 11.835, "b": 6.79, "c": 11.845, "beta": 110.3}, "sites": [["Li", "4a", 0, 0.075, 0], ["Li", "4a", 0.1399, 0.2842, 0.3445], ["Li", "4a", 0.3275, 0.3906, 0.6922], ["Li", "4a", 0.3494, 0.1067, 0.0019], ["Be", "4a", 0.0769, 0.2306, 0.7564], ["Cl", "4a", 0.1312, 0.4735, 0.6907], ["Cl", "4a", 0.1388, 0.015, 0.2026], ["Cl", "4a", 0.1438, 0.2463, 0.9374], ["Cl", "4a", 0.3284, 0.245, 0.5082], ["Cl", "4a", 0.3957, 0.2717, 0.1945], ["Cl", "4a", 0.4546, 0.2743, 0.8858]], "relaxed_in": "r²SCAN", "starting_structure": "a calculated one from the Alexandria database"}, "ground_state": {"method": "r²SCAN", "program": "dft", "energy_above_hull_meV_per_atom": 12, "magnetic_order": "none"}, "notes_on_the_results": {"notes": ["Without the coupling, neither edge is a threefold level that lies clear of the other bands, so no split-off energy is given.", "Spins at the valence edge: the band's two branches lie within 1 meV of each other. Near Γ they have no splitting that is linear in k, or one with a coefficient under 0.05 eV Å. The fit gives about 0.025, which is too small to be resolved here.", "Spins at the conduction edge: the band's two branches lie within 1 meV of each other. Near Γ they have no splitting that is linear in k, or one with a coefficient under 0.05 eV Å."]}, "run_times": {"this_property": ["r²SCAN+SOC single point with band energies (22 atoms, 24 k-points, with a search for the band edges over many further k-points): 84 s on 16 vCPUs (AMD EPYC)."]}}